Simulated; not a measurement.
{"formula": "ScInSnF6", "space_group": "P3m1", "property": "Seebeck coefficient against doping and temperature", "of": {"carriers": "electrons"}, "method": {"name": "Boltzmann equation at a constant relaxation time, on HSE06's bands with spin–orbit coupling, as our own script fitted them to its levels and r²SCAN's", "program": "The DFT code and BoltzTraP2 26.3.1", "known_error": "In our only tests with gaps over 1 eV in r²SCAN, on three oxides and TiCoSb, whose gaps reach 2.2 eV, it fell short of all 14 measured coefficients, typically by a third."}, "notes": ["BoltzTraP2 interpolated the bands from 177 k-points that symmetry leaves distinct, and misses further points near the edges by about 1 meV.", "Each mass is that of one parabolic band with as many electrons and the same conductivity or Seebeck coefficient.", "The values without an axis are for grains of all orientations side by side.", "While one sign of carrier conducts, the coefficient depends on how the relaxation time changes with energy, and not on its length. The second set of values has scattering in proportion to the density of states, which in doped crystals missed measurements by more, nearly always falling short, and sometimes had the wrong sign.", "Doping only moves the Fermi level in the static crystal's bands, which is crude at 10²¹ per cm³. Phonon drag and polarons are left out, and whether the crystal can be so doped or so heated isn't calculated.", "The remaining notes are on the crystal's structure and ground state.", "The gap of a halide in r²SCAN+rVV10 is typically 25 to 35% too narrow, by our tests.", "With spin–orbit coupling a gap in r²SCAN+rVV10 is usually too narrow, so it needn't be nearer the real one than the gap without."], "values": {"net_doping_per_cm3": [1e+18, 1e+19, 1e+20, 1e+21], "seebeck_coefficient_microvolt_per_K": {"300 K": [-472, -278, -115, -63], "600 K": [-593, -397, -218, -113], "900 K": [-681, -484, -296, -147]}, "seebeck_coefficient_with_scattering_by_density_of_states_microvolt_per_K": {"300 K": [-413, -221, -62, 5], "600 K": [-504, -307, -123, -17], "900 K": [-570, -372, -182, -49]}, "seebeck_coefficient_by_axis_microvolt_per_K": {"a": {"300 K": [-471, -277, -115, -69], "600 K": [-596, -400, -223, -124], "900 K": [-692, -494, -307, -161]}, "c": {"300 K": [-474, -279, -116, -48], "600 K": [-586, -389, -208, -80], "900 K": [-655, -457, -266, -102]}}, "conductivity_over_relaxation_time_1e18_per_ohm_m_s": {"300 K": [0.032, 0.32, 3.0, 21], "600 K": [0.028, 0.28, 2.6, 20], "900 K": [0.024, 0.23, 2.3, 19]}, "conductivity_over_relaxation_time_by_axis_1e18_per_ohm_m_s": {"a": {"300 K": [0.034, 0.33, 3.1, 22], "600 K": [0.029, 0.29, 2.8, 22], "900 K": [0.025, 0.25, 2.5, 21]}, "c": {"300 K": [0.03, 0.3, 2.8, 18], "600 K": [0.026, 0.26, 2.4, 16], "900 K": [0.02, 0.2, 1.9, 13]}}, "fermi_level_above_the_conduction_band_bottom_eV": {"300 K": [-0.08, -0.01, 0.08, 0.26], "600 K": [-0.22, -0.1, 0.04, 0.24], "900 K": [-0.39, -0.21, -0.03, 0.21]}, "conductivity_mass_in_electron_masses": {"300 K": [0.87, 0.88, 0.94, 1.4], "600 K": [1.0, 1.0, 1.1, 1.4], "900 K": [1.2, 1.2, 1.2, 1.5]}, "seebeck_mass_in_electron_masses": {"300 K": [0.85, 0.85, 0.92, 2.1], "600 K": [1.1, 1.1, 1.2, 2.1], "900 K": [1.4, 1.4, 1.5, 2.0]}, "highest_power_factor_over_relaxation_time_1e10_W_per_m_K2_s": {"300 K": 8.2, "600 K": 25, "900 K": 40}, "doping_at_that_power_factor_per_cm3": {"300 K": 1e+21, "600 K": 1e+21, "900 K": 1e+21}, "seebeck_coefficient_at_that_power_factor_microvolt_per_K": {"300 K": -63, "600 K": -113, "900 K": -147}, "with_a_coefficient_of_at_least_100_microvolt_per_K": {"highest_power_factor_over_relaxation_time_1e10_W_per_m_K2_s": {"300 K": 4.0}, "doping_at_that_power_factor_per_cm3": {"300 K": 1e+20}, "seebeck_coefficient_at_that_power_factor_microvolt_per_K": {"300 K": -101}}, "gap_of_these_bands_eV": 3.96}, "structure": {"cell": {"a": 5.982, "c": 4.807}, "sites": [["Sc", "1a", 0, 0, 0], ["In", "1b", "1/3", "2/3", 0.4443], ["Sn", "1c", "2/3", "1/3", 0.9313], ["F", "3d", 0.1602, 0.8398, 0.7777], ["F", "3d", 0.8257, 0.1743, 0.2154]], "relaxed_in": "r²SCAN+rVV10", "starting_structure": "a calculated one from the Alexandria database"}, "ground_state": {"method": "r²SCAN+rVV10", "program": "dft", "energy_above_hull_meV_per_atom": 104, "magnetic_order": "none"}, "notes_on_the_results": {"notes": ["The bands are r²SCAN's, corrected by a fit to HSE06's own levels at 49 k-points. Near the edges the fit misses a point that is left out of it by about 6 meV, on average.", "The bands have a gap of 3.96 eV, against a gap of 3.40 eV in r²SCAN with spin–orbit coupling.", "Within 0.3 eV of their bottom, the conduction bands have minima at K (2 valleys, in one spin–orbit branch), at K (2 valleys, in one spin–orbit branch, 0.15 eV higher) and at M (3 valleys, in one spin–orbit branch, 0.25 eV higher). Valleys with a barrier of under 15 meV between them count as one. Where the coupling parts the spins, a valley that is named for a point may lie beside it.", "The highest power factor is sought among the dopings of 10¹⁷ to 10²¹ per cm³ that give the coefficient the carriers' own sign, and leave the Fermi level within 0.5 eV of the gap. At 300, 600 and 900 K it is still rising at one of those limits. At 300 K its coefficient is under 100 μV/K in size, so the carriers' own conduction of heat would leave a poor thermoelectric.", "The remaining notes are on the crystal's structure and ground state.", "The crystal's relaxation began in space group P3 with 9 atoms in the primitive cell, and ended within 0.03 Å of the higher symmetry of space group P3m1."]}, "run_times": {"this_property": ["r²SCAN single point, 2 runs (9 atoms): 8 s (80 k-points) and 15 s (324 k-points) on 4 vCPUs (AMD EPYC).", "r²SCAN single point with band energies, 2 runs (9 atoms, 80 k-points): 10 s (bands at 29 k-points) and 17 s (bands at 76 k-points) on 4 vCPUs (AMD EPYC).", "r²SCAN+SOC single point with band energies, 4 runs (9 atoms, 80 k-points): from 8 s (bands at 11 k-points) to 31 s (bands at 152 k-points) on 16 vCPUs (Intel Xeon), summing to 84 s.", "Gaussian-process model of a hybrid's correction to the bands, 3 runs: 1 s each on 4 vCPUs (AMD EPYC), summing to 3 s.", "HSE06+SOC single point with band energies, 2 runs (9 atoms, 36 k-points, light settings): 3.7 min (bands at 17 k-points) and 3.7 min (bands at 21 k-points) on 16 vCPUs (Intel Xeon).", "BoltzTraP2, band interpolation and Boltzmann transport (9 atoms, 8 bands, 177 irreducible k-points): 3 s on 4 vCPUs (AMD EPYC).", "BoltzTraP2, band interpolation and search for valleys (9 atoms, 8 bands, 177 irreducible k-points): 1 s on 4 vCPUs (AMD EPYC).", "Together these used 2.4 vCPU-hours."]}}